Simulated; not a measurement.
{"film": "amorphous InGaZnO₄", "defect": "an oxygen vacancy", "method": "Plane-wave PAW DFT in VASP 6.6.1, with the potentials In_d, Ga_d_GW, Zn, O and H, at 450 eV, in a periodic amorphous cell of about 72 metal atoms, made self-consistent at the one k-point (¼, ¼, ¼). Each run begins with a rough one in PBEsol, which in a charged cell gives a BRMIX warning, as it starts from neutral atoms. Every run is a single point at a structure that r²SCAN relaxed in our DFT code, in a cell that a learned potential had quenched. A defect's structure is a minimum from a search about one site. It needn't be the lowest there, nor its charge the stable one. The cell has one defect for about 100 O, and a uniform background cancels any charge. Its O are matched to the perfect film's by the least movement, which also names any vacant site, and a distance from the defect is from the nearest of that site and its H. r²SCAN and LAK are meta-GGAs, and HSE06 is a screened hybrid. A shift is a core electron's binding energy, as XPS sees it, less its element's mean in the perfect cell. An initial-state shift has no hole, and is that of the depth of r²SCAN's 1s level, for the metals too. A shift with the hole comes from the cost in total energy of taking an electron from one atom's O 1s, In 3d, Ga 2p or Zn 2p shell and out of the cell, while the valence electrons relax, without spin, and the atoms and the other core electrons are held. That cost less the 1s level's depth is set against its mean over eight O, or two atoms of that metal, drawn at random from the perfect cell, and the difference is added to the initial-state shift. A defect's cell is aligned with the perfect one on the levels of the half of the atoms that lie furthest from the defect. The atoms described are any hydroxyl's O, the nearest metal to any H on metal and, where electrons are trapped, the nearby metal or pair of metals whose spheres gain most s electrons in r²SCAN. Beside an H, those must also match the metals that hold the electrons in our DFT code. If that leaves no O or no metal, the most changed one is added, which is that within 4 Å whose 1s level the defect moves most, up or down. In, Ga and Zn count as bonded to O within 2.65, 2.35 and 2.5 Å, and to H within 2.45, 2.2 and 2.25, and H to O within 1.3.", "film's_making": "The film is modelled by 8 cubic, periodic and stoichiometric cells of 168 atoms, with no surface and no hydrogen of their own. A learned potential cooled each from a melt, at 10 K/ps from 1,900 to 700 K, at no pressure. r²SCAN relaxed the cells to zero pressure, though a cube keeps a shear stress of about 1 GPa, and aged them: it put a vacancy (neutral, and +2) or a proton at each O, or a hydride beside each metal atom, relaxed, undid that and relaxed again, and kept any form that was over 0.04 eV lower with no O–O or metal–metal bond. A wider search can still find lower ones. A sputtered or ALD film isn't made so, and its structure may differ.", "known_errors": "An initial-state shift can have the wrong sign beside a defect: in our first 450 or so defects, r²SCAN's hole added 0.4 to 1.0 eV at a hydroxyl, and took 0.3 to 1.0 eV from a metal with trapped electrons, 0.2 ± 0.1 from a hydride's metal and 0.1 ± 0.2 from an O beside a vacancy. Beside a charged defect that was alone, with no free carriers, the shifts would be roughly 0.2 eV higher for each positive charge and lower for each negative one, which can be 100% of them, and that isn't added. The few drawn atoms leave the zero of the shifts with a hole unsure by about 0.04 eV, or 8% of a shift of 0.5 eV. In five defects' cells, a cutoff of 600 eV or four k-points moved r²SCAN's shifts by at most 0.01 eV, or 2% of their mean size. Between gases, such shifts were within about 5% of those of PySCF with all electrons, though each metal had only two or three gases. No larger cell was tried, and no second code has repeated a film.", "lab_check": "Against hydroxyls' measured O 1s shifts in eight crystalline hydroxides and oxyhydroxides, r²SCAN's were 14% (0.16 eV) off on average, mostly too small, which passes our bar of 25%. LAK's and HSE06's were 12% off. In amorphous InGaZnO₄, ZnGa₂O₄ and ZnAl₂O₄, seven separations of O 1s from a metal's line, less the same in that metal's own oxide, were 92% (0.23 eV) off in r²SCAN, which misses that bar, though the sources themselves scatter by 0.1 to 0.3 eV. The shifts of metal–metal bonds in GaSe and InSe had the right sign and were 33% too small, but are too few for a test. No shift at a vacancy or a hydride was checked.", "series": "XPS shifts: oxygen vacancies in amorphous InGaZnO₄", "cell": {"name": "cell 6, site 92", "atoms_with_no_defect": "In24 Ga24 Zn24 O96", "side_Å": 12.75, "film's_density_g/cm³": 5.84}, "charge": "0", "metals_about_the_vacant_site_in_the_perfect_film": "In2GaZn", "atoms_within_4_Å_of_the_defect_or_described_below,_by_their_numbers_in_this_cell,_xyz_in_Å": "the vacant site: 0.00 0.00 0.00; O 84: 1.19 -0.56 1.36; In 10: -0.83 -1.39 1.00; Zn 60: 0.17 -1.21 -1.53; Ga 31: 1.64 1.09 0.53; O 90: 0.44 1.91 -0.58; In 6: -1.57 1.38 -0.22; O 119: 1.95 -1.91 -1.24; O 115: -1.41 -2.34 -1.50; O 89: -2.54 1.06 1.64; O 102: 1.40 1.99 2.12; Zn 68: 0.69 0.48 3.14; O 105: -0.18 -0.65 -3.31; O 161: -2.00 1.69 -2.26; O 103: 3.33 1.00 -0.13; O 166: -0.83 -0.98 3.30; O 162: 0.10 -3.48 0.66; Ga 38: -0.70 1.06 -3.38; O 79: -2.86 -1.76 1.63; Zn 58: 2.74 -1.41 2.18; Zn 53: 0.49 3.42 -1.86; O 135: 0.86 2.09 -3.27; O 114: -1.77 3.52 0.54", "about_this_form": ["In r²SCAN this form's highest filled level lies 0.3 to 0.7 eV under the conduction edge. "], "atoms": [{"line": "O 1s of atom 166", "is": "the most changed O within 4 Å", "neighbours_(and_how_many_O_each_metal_has)": "Ga at 1.97 Å (5 O), Zn at 2.11 Å (5 O), In at 2.16 Å (5 O), In at 2.33 Å (4 O)", "from_the_defect_Å": 3.54, "in_the_perfect_film": "Ga at 1.86 Å (5 O), Zn at 2.13 Å (5 O), In at 2.23 Å (6 O), In at 2.34 Å (6 O)", "moved_from_there_Å": 0.58, "initial-state_shift_in_r²SCAN_eV": 0.58, "of_which_the_change_from_the_perfect_film_eV": 0.65, "shift_with_the_hole_eV": {"r²SCAN": 0.29, "LAK": 0.31, "HSE06": 0.3}}, {"line": "In 3d of atom 10", "is": "a metal with a share of the trapped electrons", "neighbours": "O at 2.16, 2.21, 2.32 and 2.33 Å; nearest metal Zn at 2.73 Å", "from_the_defect_Å": 1.9, "in_the_perfect_film": "O at 2.09, 2.09, 2.19, 2.21 and 2.41 Å; nearest metal Zn at 3.01 Å", "moved_from_there_Å": 0.4, "s_electrons_gained_in_r²SCAN": 0.13, "initial-state_shift_in_r²SCAN_eV": 0.67, "of_which_the_change_from_the_perfect_film_eV": -0.14, "shift_with_the_hole_eV": {"r²SCAN": -0.02, "LAK": 0.0, "HSE06": -0.07}}, {"line": "In 3d of atom 6", "is": "a metal with a share of the trapped electrons", "neighbours": "O at 2.11, 2.11, 2.13 and 2.28 Å; nearest metal In at 3.11 Å", "from_the_defect_Å": 2.1, "in_the_perfect_film": "O at 2.06, 2.10, 2.15, 2.17 and 2.27 Å; nearest metal Ga at 3.03 Å", "moved_from_there_Å": 0.3, "s_electrons_gained_in_r²SCAN": 0.06, "initial-state_shift_in_r²SCAN_eV": 0.38, "of_which_the_change_from_the_perfect_film_eV": 0.03, "shift_with_the_hole_eV": {"r²SCAN": -0.19, "LAK": -0.23, "HSE06": -0.2}}], "other_atoms_within_4_Å": {"columns": "the atom (and its neighbours), its distance from the defect in Å, its initial-state shift in r²SCAN, and the change in that from the perfect film, in eV", "rows": ["O 84 (InGaZn2, was In2Zn2) 1.90 0.13 0.20", "Zn 60 (3 O, was 4 O) 1.96 0.65 0.34", "Ga 31 (4 O) 2.04 -0.15 -0.32", "O 90 (InGaZn, was InGaZn2) 2.05 -0.11 -0.05", "O 119 (Zn4) 3.00 0.13 0.02", "O 115 (InGaZn, was In2GaZn) 3.12 -0.24 -0.51", "O 89 (In3) 3.21 0.13 -0.01", "O 102 (Ga2Zn) 3.23 -0.38 -0.36", "Zn 68 (5 O) 3.25 0.07 0.06", "O 105 (GaZn2) 3.38 0.08 -0.35", "O 161 (InGaZn) 3.46 0.07 -0.11", "O 103 (Ga2Zn2) 3.48 0.01 -0.24", "O 162 (InGa2Zn) 3.55 0.66 -0.01", "Ga 38 (4 O) 3.61 -0.16 -0.04", "O 79 (In2Ga2) 3.74 0.33 -0.21", "Zn 58 (4 O) 3.78 0.25 0.15", "Zn 53 (4 O, was 5 O) 3.92 0.21 0.44", "O 135 (Ga2Zn2) 3.98 0.12 0.11", "O 114 (In2GaZn) 3.98 0.31 0.11"]}, "initial-state_shifts_in_r²SCAN_of_the_cell's_95_O": {"mean_change_from_the_perfect_film_of_the_14_within_4_Å_eV": -0.05, "greatest_eV": {"here": 0.91, "at_the_same_sites_in_the_perfect_film": 0.78}, "number_over_+0.8_eV": {"here": 1, "at_the_same_sites_in_the_perfect_film": 0}}, "mean_seconds_for_one_hole_on_16_vCPUs,_with_the_last_two_starting_from_r²SCAN's_orbitals": {"the start in PBEsol": 222, "r²SCAN": 422, "LAK": 449, "HSE06": 2244}, "run_times": ["r²SCAN ground state, with core levels and field gradients, in VASP, 2 runs (167 to 168 atoms): 497 to 917 s each on 16 vCPUs (AMD EPYC, Intel Xeon).", "single points with a core hole in r²SCAN, then LAK, then HSE06, in VASP, 3 runs (167 atoms): 2,563 to 4,516 s each on 16 vCPUs (Intel Xeon).", "LAK ground state, with core levels and field gradients, in VASP (167 atoms): 626 s on 16 vCPUs (Intel Xeon).", "HSE06 ground state, with core levels and field gradients, in VASP (167 atoms): 2,072 s on 16 vCPUs (Intel Xeon)."]}